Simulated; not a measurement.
{"formula": "NbBr5", "space_group": "P-1", "property": "a U for most anions' p and metals' d shells, and the gap", "method": {"name": "ACBN0, starting from the crystal as relaxed in r²SCAN+rVV10", "program": "Octopus 16.4; Quantum ESPRESSO 7.5", "run_in": "PBEsol+U by ACBN0", "as_run": ["Octopus calculated a U, less its J, for each shell below, from its own orbitals and occupations by ACBN0, self-consistently in PBEsol, without spin or spin–orbit coupling and with no atom moved."], "by_quantity": ["band gap: PBEsol with ACBN0's U's"], "in_general": "ACBN0 gives most anions' p shells and most metals' filled or filling d shells a U, from their Hartree–Fock energy, self-consistently in PBEsol without spin–orbit coupling. Its orbitals aren't orthogonalised, which can change gaps by 1 eV. A magnet starts from its ground state's order, and its orbitals' states aren't searched. On 67 crystals, four magnetic, our tests missed measured gaps by 0.5 eV on average, and by up to 2.4. Octopus calculates the U's and the bands, and Quantum ESPRESSO checks the gap with the same U's. Our own scripts read the gaps from them."}, "notes": ["Octopus calculated a U, less its J, for each shell below, from its own orbitals and occupations by ACBN0, self-consistently in PBEsol, without spin or spin–orbit coupling and with no atom moved.", "The band edges were sought on the k-mesh, and at the ground state's own edges and nearest valleys."], "values": {"band_gap_by_ACBN0_in_eV": 1.87, "mean_U_of_the_most_electronegative_anion's_p_shell_by_ACBN0_in_eV": 5.7}, "structure": {"cell": {"a": 6.485, "b": 7.067, "c": 9.614, "alpha": 108.93, "beta": 90.89, "gamma": 116.15}, "sites": [["Nb", "2i", 0.1073, 0.2225, 0.2236], ["Br", "2i", 0.0763, 0.8139, 0.5621], ["Br", "2i", 0.1236, 0.6156, 0.8516], ["Br", "2i", 0.2479, 0.1873, 0.9547], ["Br", "2i", 0.3105, 0.0051, 0.2484], ["Br", "2i", 0.4559, 0.5861, 0.3348]], "relaxed_in": "r²SCAN+rVV10", "starting_structure": "a measured one from the Crystallography Open Database"}, "notes_on_the_results": {"notes": ["Hubbard U: Nb 4d 0.42, Br1 4p 5.74, Br2 4p 5.37, Br3 4p 6.13, Br4 4p 5.40 and Br5 4p 5.65 eV. No other shell gets one. A state counts towards a U by its share on that shell, so the U is smaller, often by half, where the shell's band mixes with another.", "Band gap: those U's give 1.87 eV (Quantum ESPRESSO, which checks it, gives 1.90 eV). It is indirect, and the least direct one is 1.95 eV. In plain PBEsol, on the same structure, the gap is 1.49 eV."]}, "run_times": {"this_calculation": ["Octopus, PBEsol ACBN0 self-consistent DFT+U ground state with a second run without U (12 atoms, 16 k-points, 38×42×58 real-space grid): 19 min on 16 vCPUs (AMD EPYC)."]}}